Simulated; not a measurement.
{"formula": "La8ZnSi2", "space_group": "C2/m", "property": "magnetic moments under pressure", "method": {"name": "r²SCAN, from cells of slightly less and more volume with the shape and atoms relaxed, at 0 K", "program": "dft", "known_error": "In our tests of r²SCAN on three strongly magnetic metals, the net moment's fall with pressure was within 12% of the measured one in two of them, but three times too small in YFe₂, and in 29 crystals whose d ln m/d ln V was 1 or more, another meta-GGA found no magnetic order in half, and typically differed by a factor of two in the rest."}, "caution": "The crystal's structure or ground state is in some doubt; see the notes after the results.", "values": {"log_moment_slope_with_log_volume": 16.5, "hydrostatic_bulk_modulus_GPa": 35.3}, "structure": {"cell": {"a": 18.722, "b": 4.92, "c": 7.602, "beta": 109.69}, "sites": [["La", "4i", 0.0878, 0, 0.4614], ["La", "4i", 0.1648, 0, 0.9636], ["La", "4i", 0.2918, 0, 0.6851], ["La", "4i", 0.4848, 0, 0.2342], ["Zn", "2a", 0, 0, 0], ["Si", "4i", 0.3222, 0, 0.2979]], "relaxed_in": "r²SCAN", "starting_structure": "a calculated one from the Alexandria database"}, "ground_state": {"method": "r²SCAN", "program": "dft", "energy_above_hull_meV_per_atom": 53, "magnetic_order": "ferromagnetic", "kind_of_order_is_decided_in_this_method": false}, "notes_on_the_results": {"notes": ["With 2% less and more volume (steps of 0.02 in ln V), and the shape and atoms relaxed, in the same magnetic order, the pressure changes by +0.75 and −0.66 GPa, which is a bulk modulus of 35.3 GPa. Each 1% of volume changes a by 0.43%, b by 0.20% and c by 0.29%, and the angles too.", "The integral of the spin density's size, which is 0.13 μB per atom, changes by −31.84% when squeezed and by +34.14% when stretched, so d ln m/d ln V is 16.50. The net moment changes by −0.267 and +0.378 μB per formula unit.", "The remaining notes are on the crystal's structure and ground state.", "The magnetic order is undecided, since the lowest states are too close to rank with confidence. DFT often gives a metal weak moments that the real one lacks, so this one's may not be real."]}, "run_times": {"this_property": ["r²SCAN relaxation in a fixed cell, 9 runs (11 atoms, 336 k-points, spin-polarised): from 93 s to 8.6 min (both of those: 3 steps) on 16 vCPUs, summing to 56 min."]}}